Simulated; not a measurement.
{"material": "amorphous Hf₅₆Al₄₄ oxide", "family": "amorphous high-κ oxides", "design": {"base": "Hf", "second": "Al", "second_percent": 44, "third": null, "third_percent": 0, "fourth": null, "fourth_percent": 0, "nitrogen": 0}, "nominal_atomic_percent": {"Al": 15.83, "Hf": 20.14, "O": 64.03}, "method": "One cell of this glass, which learned potentials quenched from the melt and DFT then relaxed. One cell's values scatter about the glass's. Springs kept the hot anions from pairing. So fast a quench leaves more disorder than a real glass has, and the composition may really crystallise or unmix. VASP then calculated the cells in r²SCAN+rVV10 at one k-point, without spin. A cell counts as relaxed if no force is over 0.15 eV/Å. A learned potential proposes how the ions follow a strain or a field, and directions in which it slides are pinned. That can leave one cell's modulus a fifth too high. The moduli are Voigt's averages, an upper bound. Neighbours are counted within 1.32 times the cation's usual distance to its three nearest anions, and their means are over the cations. The mean bond length averages each kind of bond's median. The formation energy is from the elements' crystals and molecules, whose runs had their own cutoff and k-meshes, with no correction. The electrons' responses are plain r²SCAN's. The spectrum is of independent electrons on a finer mesh, with the empty bands raised by HSE06's shift. Tauc's line is fitted where α is 30,000 to 200,000 per cm, and no gap is given where it ends well below the cells' lowest transitions. The index is at 633 nm, from ε∞ in a finite field, with that spectrum's dispersion.", "check_against_measurements": {"summary": "Against measurements on dense films and bulk glasses of oxides and oxynitrides, this method's mean error, and its root-mean-square error in a change, were: density 1% low and 5% (45 cases); Young's modulus 18% low and 21% (29 cases); index 1% high and 3% (34 cases); dielectric constant κ 3% low and 37% (76 cases); Tauc gap 13% low and 23% (31 cases, and 1 with no value). Over amorphous materials of all sorts, they were 1% high and 2% for 50 bond lengths, and 1% high and 13% for 53 coordination numbers. No formation energy or thermal conductivity was compared.", "properties": {"density": {"bar": "met", "least_change_taken_as_resolved": "12%"}, "Young's modulus": {"bar": "missed, with an error in a change of 21% (23% among films), against a bar of 11% and 64% for predicting no change", "least_change_taken_as_resolved": "26%"}, "refractive index": {"bar": "missed, with an error in a change of 4.1% among films, against a bar of 3.5% and 19% for predicting no change", "least_change_taken_as_resolved": "7%"}, "dielectric constant κ": {"bar": "missed, with an error in a change of 37% (45% among films), against a bar of 15% and 90% for predicting no change", "least_change_taken_as_resolved": "57%"}, "Tauc gap": {"bar": "missed, with an error in a change of 23%, against a bar of 9% and 39% for predicting no change", "least_change_taken_as_resolved": "26%"}, "mean bond length": {"bar": "missed, with an error in a change of 2.7% among films, against a bar of 2% and 22% for predicting no change", "least_change_taken_as_resolved": "4%"}, "mean coordination number": {"bar": "missed, with an error in a change of 13% (15% among films), against a bar of 10% and 69% for predicting no change", "least_change_taken_as_resolved": "17%"}}}, "atoms_in_the_cell": {"Al": 16, "Hf": 21, "O": 66}, "density_g_per_cm3": 7.462, "youngs_modulus_gpa": 148.421, "mean_coordination": 5.811, "mean_bond_length_angstrom": 2.008, "formation_energy_ev_per_atom": -3.518, "bulk_modulus_gpa": 142.906, "shear_modulus_gpa": 55.928, "failures": [], "structure_from_the_learned_potential": {"cubic_cell_side_angstrom": 10.547, "positions_angstrom": {"Al": [[6.725, 7.849, 8.327], [1.367, 3.062, 9.874], [3.664, 0.995, 5.391], [2.996, 6.845, 2.852], [7.829, 8.856, 4.906], [0.617, 5.412, 1.381], [0.835, 0.934, 3.054], [4.936, 8.874, 6.185], [5.986, 0.3, 4.173], [9.237, 3.006, 0.956], [1.1, 6.218, 5.435], [2.945, 4.201, 4.631], [3.873, 4.749, 10.185], [7.331, 3.364, 4.682], [2.997, 2.916, 1.972], [5.442, 4.749, 2.55]], "Hf": [[8.983, 7.672, 10.35], [8.783, 2.456, 7.715], [6.678, 4.755, 9.605], [8.632, 6.523, 3.079], [9.576, 0.672, 5.216], [5.189, 2.95, 6.998], [3.012, 10.371, 8.37], [10.461, 4.03, 3.842], [6.425, 2.195, 1.349], [10.274, 8.233, 7.237], [0.591, 8.68, 3.619], [3.893, 6.051, 7.481], [0.758, 5.448, 8.458], [6.575, 0.121, 9.007], [7.929, 5.719, 6.539], [3.901, 10.479, 1.952], [5.985, 7.307, 1.089], [0.151, 0.219, 9.693], [2.896, 7.85, 10.37], [8.29, 10.267, 1.898], [1.615, 2.701, 6.916]], "O": [[10.431, 3.592, 7.979], [10.364, 10.261, 2.321], [0.142, 7.301, 9.215], [7.897, 0.092, 4.093], [2.098, 6.458, 1.343], [7.695, 7.078, 5.095], [8.589, 4.661, 4.584], [3.531, 8.357, 8.563], [6.068, 9.223, 4.873], [8.923, 0.737, 8.716], [7.748, 3.287, 0.021], [3.954, 3.894, 3.171], [2.237, 1.264, 2.158], [9.107, 8.465, 3.652], [2.577, 5.987, 4.325], [10.027, 6.094, 6.737], [4.941, 6.293, 10.208], [1.951, 6.336, 7.027], [10.292, 2.064, 3.816], [0.425, 4.636, 10.337], [9.004, 9.473, 6.16], [4.661, 0.336, 9.316], [7.673, 8.233, 1.735], [1.658, 1.477, 8.91], [4.097, 0.138, 3.879], [2.183, 3.906, 8.398], [8.023, 4.357, 8.133], [0.059, 6.189, 3.836], [6.267, 6.241, 7.831], [9.381, 9.587, 0.143], [5.458, 1.595, 5.376], [0.782, 8.019, 5.505], [4.412, 8.693, 0.977], [7.57, 6.241, 10.487], [8.274, 2.227, 5.719], [0.882, 10.459, 4.545], [8.439, 1.779, 1.98], [4.631, 6.417, 2.435], [2.539, 2.329, 4.95], [3.815, 4.369, 6.22], [9.955, 6.868, 1.407], [6.482, 4.216, 5.963], [3.601, 10.008, 6.375], [6.107, 0.227, 2.403], [3.494, 1.744, 7.165], [1.145, 4.286, 5.481], [4.481, 7.243, 6.125], [2.705, 5.989, 9.394], [7.123, 0.567, 0.271], [2.443, 8.561, 2.874], [0.026, 2.093, 0.183], [10.525, 1.522, 6.701], [5.411, 4.109, 0.786], [6.656, 1.977, 8.053], [2.022, 9.705, 10.361], [6.156, 9.249, 7.462], [6.502, 3.27, 3.137], [1.449, 3.986, 2.534], [6.902, 5.816, 2.436], [4.432, 1.778, 1.394], [8.45, 7.607, 8.067], [4.844, 4.194, 8.685], [0.795, 9.713, 8.038], [9.556, 4.433, 2.015], [6.81, 8.611, 9.888], [2.795, 3.516, 0.319]]}}, "structure_relaxed_by_dft": {"cubic_cell_side_angstrom": 10.523, "positions_angstrom": {"Al": [[6.704, 7.818, 8.312], [1.348, 3.064, 9.835], [3.646, 0.987, 5.373], [3.006, 6.844, 2.862], [7.81, 8.853, 4.903], [0.619, 5.408, 1.408], [0.816, 0.921, 3.032], [4.921, 8.84, 6.158], [5.968, 0.309, 4.155], [9.222, 3.01, 0.957], [1.087, 6.213, 5.425], [2.928, 4.192, 4.613], [3.85, 4.726, 10.145], [7.306, 3.359, 4.686], [2.989, 2.899, 1.962], [5.429, 4.725, 2.549]], "Hf": [[8.959, 7.644, 10.328], [8.769, 2.448, 7.721], [6.661, 4.735, 9.566], [8.596, 6.509, 3.091], [9.557, 0.667, 5.214], [5.167, 2.944, 6.975], [3.013, 10.346, 8.348], [10.427, 4.01, 3.851], [6.406, 2.186, 1.335], [10.262, 8.22, 7.207], [0.58, 8.628, 3.55], [3.878, 6.053, 7.467], [0.751, 5.444, 8.446], [6.588, 0.114, 8.971], [7.907, 5.72, 6.53], [3.877, 10.444, 1.935], [5.976, 7.278, 1.094], [0.173, 0.21, 9.707], [2.921, 7.814, 10.352], [8.256, 10.238, 1.886], [1.621, 2.698, 6.907]], "O": [[10.433, 3.558, 8.039], [10.362, 10.215, 2.263], [0.134, 7.294, 9.188], [7.877, 0.113, 4.092], [2.099, 6.456, 1.358], [7.685, 7.073, 5.074], [8.565, 4.658, 4.583], [3.536, 8.321, 8.529], [6.053, 9.206, 4.857], [8.907, 0.723, 8.705], [7.745, 3.271, 0.001], [3.945, 3.877, 3.161], [2.225, 1.259, 2.152], [9.073, 8.476, 3.645], [2.558, 5.976, 4.316], [10.018, 6.069, 6.711], [4.896, 6.293, 10.187], [1.935, 6.355, 7.014], [10.251, 2.052, 3.793], [0.422, 4.644, 10.334], [8.967, 9.459, 6.176], [4.667, 0.334, 9.282], [7.66, 8.2, 1.732], [1.666, 1.473, 8.894], [4.09, 0.15, 3.864], [2.2, 3.914, 8.377], [8.028, 4.363, 8.104], [0.059, 6.184, 3.815], [6.224, 6.214, 7.829], [9.344, 9.556, 0.126], [5.45, 1.592, 5.37], [0.758, 8.011, 5.463], [4.43, 8.677, 0.971], [7.541, 6.217, 10.46], [8.26, 2.238, 5.721], [0.844, 10.413, 4.509], [8.424, 1.767, 1.959], [4.628, 6.397, 2.445], [2.524, 2.327, 4.937], [3.789, 4.356, 6.205], [9.943, 6.876, 1.424], [6.45, 4.218, 5.953], [3.591, 9.976, 6.357], [6.099, 0.224, 2.39], [3.48, 1.725, 7.147], [1.131, 4.284, 5.482], [4.482, 7.204, 6.079], [2.682, 5.979, 9.376], [7.099, 0.556, 0.265], [2.473, 8.566, 2.86], [0.035, 2.09, 0.193], [10.497, 1.536, 6.691], [5.404, 4.103, 0.774], [6.645, 1.992, 8.047], [2.047, 9.686, 10.353], [6.138, 9.214, 7.439], [6.488, 3.247, 3.135], [1.446, 3.983, 2.54], [6.889, 5.784, 2.427], [4.416, 1.776, 1.382], [8.419, 7.54, 8.018], [4.828, 4.18, 8.66], [0.801, 9.695, 8.028], [9.53, 4.434, 2.024], [6.825, 8.586, 9.86], [2.776, 3.511, 0.318]]}}, "run_times": ["melt and quench on the learned potential PET-MAD-S 1.6, 6 runs (100 to 103 atoms): 4,019 to 4,903 s each on 4 vCPUs (Intel Xeon).", "r²SCAN+rVV10 relaxation in VASP, 6 runs (100 to 103 atoms): 232 to 485 s each on 16 vCPUs (AMD EPYC, Intel Xeon).", "r²SCAN response to a field in VASP, 4 runs (100 to 103 atoms): 766 to 1,653 s each on 16 vCPUs (AMD EPYC, Intel Xeon).", "r²SCAN+rVV10 force constants in VASP, 4 runs (100 to 103 atoms): 515 to 827 s each on 16 vCPUs (AMD EPYC, Intel Xeon).", "r²SCAN+rVV10 elastic constants in VASP, 6 runs (100 to 103 atoms): 650 to 1,843 s each on 16 vCPUs (AMD EPYC, Intel Xeon).", "HSE06 levels in VASP, 4 runs (100 to 103 atoms): 132 to 432 s each on 16 vCPUs (AMD EPYC, Intel Xeon).", "r²SCAN optical spectrum in VASP, 4 runs (100 to 103 atoms): 606 to 809 s each on 16 vCPUs (AMD EPYC)."]}